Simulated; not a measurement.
{"formula": "V4Pt5Zn", "space_group": "P4/mmm", "property": "orbital make-up of the electronic states", "method": {"name": "r²SCAN, with Löwdin's projections of the states", "program": "our DFT code", "known_error": "In our tests on 61 crystals, our DFT code and VASP agreed within 0.05 eV on a centre and 1 point on a share nine times in ten, but another choice of orbitals often changes a share by 10 to 60% of itself, and typically moves a centre by 0.1 eV, or by 0.3 for an early metal's d and 0.7 for a metal's p."}, "notes": ["Our DFT code projects the states on free atoms' orbitals, made orthogonal by Löwdin's method, and our own script averages over energy, so counts and shares are approximate.", "A shell's centre is the mean energy of the middle 80% of its filled states, over all its element's atoms, and its marks are the means around their 10% and 90% points. Its count includes its share of the bonds, so a formally empty shell has one too.", "In our tests against measurement (in arXiv:1505.05245 and arXiv:2007.11150), r²SCAN put the d states of Zn and Cd 1.6 to 3.2 eV too high.", "Energies are from the Fermi level, and states are counted down to −12 eV, or −17 for V 3d and Zn 3d. A shell may have gaps between its marks, so its centre is a mean and needn't be a level. Weight in a distant band can pull a mark far out, and the centre too.", "Densities of states are of both spins, and are converged to about 5%, except beside narrow peaks and in dips. Those at the Fermi level are averaged over about 0.1 eV, so beside a steep edge they take in its tail.", "The rest of the states lies in shells that aren't named, such as most elements' outer s, or in no orbital, as between the atoms. Most metals' empty p shells aren't projected on, so their neighbours' counts and shares take in part of that weight.", "These states are calculated without spin–orbit coupling, which would split Pt 5d."], "caution": "The crystal's structure or ground state is in some doubt; see the notes after the results.", "values": {"filled_shells": {"V 3d": {"electrons_per_atom": 3.9, "centre_eV": -1.9, "lower_mark_eV": -5.3, "upper_mark_eV": -0.4}, "Pt 5d": {"electrons_per_atom": 8.9, "centre_eV": -4.21, "lower_mark_eV": -6.2, "upper_mark_eV": -2.0}, "Zn 3d": {"electrons_per_atom": 10.0, "centre_eV": -7.59, "lower_mark_eV": -8.1, "upper_mark_eV": -6.3}}, "states_at_the_fermi_level_per_eV_per_atom": 0.64, "mean_states_per_eV_per_atom_in_ranges_from_the_fermi_level": {"−1.5 to 0 eV": 0.88, "−0.3 to 0 eV": 0.56, "0 to 0.3 eV": 0.88, "0 to 1.5 eV": 0.72}, "shares_at_the_fermi_level_percent": {"V 3d": 74, "Pt 5d": 17, "the rest": 9}, "states_at_the_fermi_level_per_eV_per_atom_of_its_element": {"V 3d": 1.19, "Pt 5d": 0.22, "Zn 3d": 0.007}}, "structure": {"cell": {"a": 2.732, "c": 19.054}, "sites": [["V", "2g", 0, 0, 0.1012], ["V", "2g", 0, 0, 0.3032], ["Pt", "1c", 0.5, 0.5, 0], ["Pt", "2h", 0.5, 0.5, 0.202], ["Pt", "2h", 0.5, 0.5, 0.4009], ["Zn", "1b", 0, 0, 0.5]], "relaxed_in": "r²SCAN", "starting_structure": "a calculated one from the Alexandria database"}, "ground_state": {"method": "r²SCAN", "program": "our DFT code", "energy_above_hull_meV_per_atom": 30, "magnetic_order": "antiferromagnetic"}, "notes_on_the_results": {"notes": ["Within 1.5 eV of the Fermi level the density of states, per eV and atom and averaged over about 0.1 eV, is highest (1.23) at the upper end of that range. Within 1.5 eV of the Fermi level it is lowest (0.32) at +1.20 eV.", "The remaining notes are on the crystal's structure and ground state.", "Only some starts reach its moments, and DFT often gives such a metal moments that the real one lacks, so this one's may not be real."]}, "run_times": {"this_property": ["Our DFT code, r²SCAN single point with density of states (20 atoms, 9×9×9 k-mesh, 17×17×17 k-mesh for the density of states, spin-polarised): 2.6 min on 16 vCPUs (AMD EPYC)."]}}